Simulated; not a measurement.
{"formula": "NaLiMoF6", "space_group": "C2/c", "property": "magnetic ordering temperature, exchange couplings and magnons", "method": {"name": "r²SCAN+U (U = 2.7 eV on Mo) fit to collinear orders' energies, with a classical Monte Carlo", "program": "The DFT code and UppASD 6.0.2", "known_error": "On oxides and fluorides with a U it was mostly too low, and came within a quarter of the measured ordering temperature for 7 of 9 in our first test but only 1 of 11 in a second, where it gave 0.1 to 2 times the measured one, and it was far too high for a ferromagnetic iodide."}, "notes": ["These values belong to the calculated collinear order, which may well not be the real one, and another order would have others.", "The couplings are from the energies of collinear orders, with the relaxed crystal held. 15 runs were made, in cells of up to 36 atoms. The k-meshes have 24 to 42 points.", "The Curie–Weiss temperature is much rougher than an ordering temperature, and can have the wrong sign where couplings compete.", "A coupling's neighbours are the number of such pairs that an atom of its first site has, on average.", "With the same couplings, quantum spins S would have mean-field and Curie–Weiss temperatures (S + 1)/S times as large as these classical ones.", "With a U the couplings and magnons may still be too strong. Classical spins order too low, which can hide that in the temperature.", "The remaining notes are on the crystal's structure and ground state.", "The gap in r²SCAN+U may be too narrow, but a U on Mo or W can also open a gap in a crystal that is really a metal.", "r²SCAN+U can choose the wrong magnetic order, or give one to a crystal that really has none.", "With a U, an order of the d orbitals can distort a crystal far more than it really does."], "caution": "The crystal's structure or ground state is in some doubt; see the notes after the results.", "values": {"curie_temperature_K": 0.53, "mean_field_temperature_K": 0.72, "curie_weiss_temperature_K": 0.72, "model_keeps_the_order": true, "magnon_bandwidth_meV": 0.3, "spin_wave_stiffness_meV_Å2": 0.77, "exchange_stiffness_pJ_per_m": 0.01, "mean_spins_with_what_they_induce_μB": {"Mo": 2.0}, "chief_couplings": [{"pair": "Mo–Mo", "distance_Å": 5.2, "neighbours": 4, "J_meV": 0.02}, {"pair": "Mo–Mo", "distance_Å": 5.32, "neighbours": 2, "J_meV": -0.01}, {"pair": "Mo–Mo", "distance_Å": 5.66, "neighbours": 2, "J_meV": 0.03}, {"pair": "Mo–Mo", "distance_Å": 5.73, "neighbours": 2, "J_meV": 0.03}, {"pair": "Mo–Mo", "distance_Å": 5.73, "neighbours": 2, "J_meV": 0.01}, {"pair": "Mo–Mo", "distance_Å": 7.71, "neighbours": 2, "J_meV": 0.0}]}, "structure": {"cell": {"a": 5.318, "b": 8.945, "c": 9.678, "beta": 90.12}, "sites": [["Na", "4a", 0, 0, 0], ["Li", "4e", 0, 0.322, 0.25], ["Mo", "4e", 0, 0.6643, 0.25], ["F", "8f", 0.144, 0.4991, 0.8582], ["F", "8f", 0.17, 0.1866, 0.8619], ["F", "8f", 0.1792, 0.1726, 0.3594]], "relaxed_in": "r²SCAN+U (U = 2.7 eV on Mo)", "starting_structure": "a calculated one from the Alexandria database"}, "ground_state": {"method": "r²SCAN+U", "program": "dft", "energy_above_hull_meV_per_atom": 14, "magnetic_order": "ferromagnetic", "kind_of_order_is_decided_in_this_method": false}, "notes_on_the_results": {"notes": ["They are fitted to E = −Σ J e·e over pairs of unit vectors, so a positive J favours parallel spins. There are 6 couplings, out to 7.7 Å, which take in those of longer bonds. The fit misses the energies by 0.00 meV per spin, where those energies span 0.15 meV per spin.", "All of one atom's couplings add up to: Mo +0.19 meV.", "In the model this order is stable against every small turn, so no spiral, canting or other order lies lower.", "The magnons are from linear spin-wave theory without anisotropy. Their stiffness is the geometric mean of three principal values that run from 0.26 to 1.5 meV Å².", "The remaining notes are on the crystal's structure and ground state.", "The crystal's relaxation began in space group P-31c with 18 atoms in the primitive cell, and didn't keep that symmetry.", "The magnetic order is undecided, since the lowest states are too close to rank with confidence."]}, "run_times": {"this_property": ["r²SCAN+U single point, 2 runs (18 atoms, 42 k-points, spin-polarised): 15 to 28 s each on 4 vCPUs (Intel Xeon).", "r²SCAN+U single point, 13 runs (36 atoms, 24 k-points, spin-polarised): 10 to 37 s each on 16 vCPUs (Intel Xeon), summing to 3.6 min.", "UppASD, classical Heisenberg Monte Carlo temperature scan with the model's ground state and spin waves (2 spins and 14 couplings per cell, supercells of some thousands of spins): 12 s on 16 vCPUs (Intel Xeon).", "Together these used 63 vCPU-minutes."]}}